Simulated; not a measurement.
{"formula": "BaNp(PO4)2", "space_group": "C2/c", "property": "relaxed structure and formation energy", "method": {"name": "r²SCAN+U (U = 1 eV on Np)", "program": "dft", "known_error": "On 18 oxides and halides of Np and Pu in our tests, each left out of the fit of its elements' energies, it missed measured formation enthalpies by 0.04 eV per atom on average, but, partly against estimated enthalpies, it put some halides 0.05 to 0.27 too low."}, "notes": ["A learned potential took the relaxation's first steps, and DFT finished it. No distortion of lower symmetry was looked for, except any that an order of spins or orbitals brings, so the crystal may be unstable against one.", "The values with spin–orbit coupling rest on a further run, with no atom moved and the spins started along c. All the others leave it out.", "The hull is built from a list of measured and predicted phases of these elements, in the same method. Most of those were relaxed by a learned potential and then loosely by DFT, which in a few left the potential's cell as it was.", "The energies of the metals with a U, and of O₂, F₂ and Cl₂, each have a shift that is fitted to measured formation enthalpies.", "A label such as O1 counts that element's sites, in the structure's order.", "The formation energy is relative to bcc Ba, Np's fitted energy, black P (measured enthalpies usually start from red P or else from white P, which lies higher) and O₂'s fitted energy.", "Our list of phases has no other structure of this formula, so none was compared.", "The moments on neptunium are the spins alone, without the orbital moment, which opposes the spin and is usually as large or larger. The real moments on neptunium, and their order, may be quite different, or they may vanish.", "Neptunium has no stable isotope, so this crystal is radioactive.", "The formation energy isn't corrected for spin–orbit coupling.", "In our tests on NpO₂ and PuO₂, the gap in r²SCAN+U was 0.9 to 1.4 eV too narrow (against the measured gaps in McCleskey et al., J. Appl. Phys. 113, 013515, 2013).", "With spin–orbit coupling a gap in r²SCAN+U is usually too narrow, so it needn't be nearer the real one than the gap without.", "r²SCAN+U can choose the wrong magnetic order, or give one to a crystal that really has none."], "caution": "Some of these results are doubtful; see the notes after them.", "structure": {"cell": {"a": 12.663, "b": 5.399, "c": 9.465, "beta": 102.38}, "sites": [["Ba", "4c", 0.25, 0.25, 0], ["Np", "4e", 0, 0.1848, 0.25], ["P", "8f", 0.0876, 0.2618, 0.6106], ["O", "8f", 0.0313, 0.1857, 0.9097], ["O", "8f", 0.1089, 0.4838, 0.1845], ["O", "8f", 0.122, 0.2806, 0.4639], ["O", "8f", 0.1511, 0.0526, 0.7035]], "relaxed_in": "r²SCAN+U (U = 1 eV on Np)", "before_relaxation": {"source": "a calculated one from the Materials Project", "space_group": "C2/c", "cell": {"a": 12.816, "b": 5.436, "c": 9.537, "beta": 102.74}, "sites": [["Ba", "4c", 0.25, 0.25, 0], ["Np", "4e", 0, 0.1818, 0.25], ["P", "8f", 0.0877, 0.264, 0.611], ["O", "8f", 0.0307, 0.185, 0.9099], ["O", "8f", 0.1078, 0.4798, 0.184], ["O", "8f", 0.122, 0.2816, 0.4642], ["O", "8f", 0.1518, 0.0563, 0.7055]]}}, "values": {"formation_energy_eV_per_atom": -3.145, "energy_above_hull_meV_per_atom": 0, "band_gap_eV": 2.41, "gap_is_direct": true, "least_direct_gap_eV": 2.41, "density_g_per_cm3": 5.93, "volume_Å3_per_atom": 13.17, "magnetic_order": "antiferromagnetic", "kind_of_order_is_decided_in_this_method": false, "net_moment_μB_per_formula_unit": 0.0, "band_gap_with_spin_orbit_eV": 2.28, "dimensions_of_bonding": 3, "is_polar": false, "nearest_neighbours_Å": {"P–O": 1.53, "Np–O": 2.29, "Ba–O": 2.74}, "neighbours": {"Ba": "12 O at 2.74 to 3.27 Å [2 more O at 3.45 Å]", "Np": "8 O at 2.29 to 2.49 Å [2 more O at 3.33 Å]", "P": "4 O (1 at 1.53, 1 at 1.54 and 2 at 1.55 Å)", "O1 and O2": "1 P at 1.53 to 1.54 Å, 1 Np at 2.29 to 2.49 Å and 1 Ba at 2.74 to 3.03 Å", "O3 and O4": "1 P at 1.55 Å, 1 Np at 2.33 to 2.42 Å and 2 Ba at 2.99 to 3.27 Å"}, "shortest_distances_of_other_pairs_Å": {"Ba–P": 3.63}, "lowest_mixture_of_other_formulas": [{"formula": "Np2O(PO4)2", "space_group": "Cmce", "share_of_atoms": 0.542, "formation_energy_eV_per_atom": -3.08, "structure_is_by_analogy": true}, {"formula": "Ba2P2O7", "space_group": "Pnma", "share_of_atoms": 0.458, "formation_energy_eV_per_atom": -3.112, "structure_is_from": "the Materials Project"}], "energy_above_that_mixture_meV_per_atom": -50}, "notes_on_the_results": {"notes": ["The lowest orders that were compared lie within 1 meV per magnetic atom of each other, so in this method the crystal would order only below about 10 K, if at all, unless other pairs of spins couple more strongly.", "The relaxed crystal is itself among the listed phases, one from the Materials Project, and the Materials Project or the COD lists a sample in its space group.", "The magnetic order is undecided, since the lowest states are too close to rank with confidence.", "The gap depends on the order: in r²SCAN+U and on the same k-points, another state, with a net moment of 3.0 μB per formula unit, has a gap that is 0.12 eV narrower.", "Occupations of the f shells' natural orbitals, out of 1 for each spin, with U = 1 eV on Np: Np, majority 1.00 × 2, 0.99, 0.12, 0.11, 0.08, 0.04 and minority 0.09, 0.08, 0.06, 0.04, 0.03 × 2, 0.02. These 5f orbitals are found without spin–orbit coupling, which would mix them, so the real states are combinations of them.", "The electrons with a U may settle in several states, and this is the lowest that a search found in this cell.", "The band gap is direct, at the zone-boundary point k = (1, 0, −0.5). The valence bands are as high at the zone-boundary point k = (1, 0, 0), to within 0.01 eV. Here k is in the reciprocal axes of the conventional cell."]}, "run_times": {"relaxation_and_ground_state": ["The learned potential PET-OMat, first guess at the structure, which DFT may not use (24 atoms): 11 s on 4 vCPUs (Intel Xeon).", "r²SCAN+U single point, 7 runs (24 atoms): from 15 s (24 k-points, light settings) to 76 s (30 k-points, spin-polarised) on 4 vCPUs (AMD EPYC), summing to 5.4 min.", "r²SCAN+U single point, 12 runs (spin-polarised): from 14 s (24 atoms, 36 k-points, light settings) to 84 s (24 atoms, 120 k-points) on 16 vCPUs (AMD EPYC), summing to 6.2 min.", "r²SCAN+U search for the lowest filling of the orbitals, 2 runs (24 atoms, 9 k-points, spin-polarised, light settings): 24 to 26 s each on 4 vCPUs (AMD EPYC).", "r²SCAN+U relaxation (24 atoms, 30 k-points, spin-polarised, 8 steps): 1.9 min on 16 vCPUs (AMD EPYC).", "r²SCAN+U single point with band energies, 3 runs (24 atoms, spin-polarised): from 39 s (24 k-points, bands at 13 k-points) to 1.8 min (120 k-points, bands at 77 k-points) on 16 vCPUs (AMD EPYC), summing to 4.1 min.", "r²SCAN+U+SOC single point with band energies, 2 runs (24 atoms, 24 k-points): 2.3 min (bands at 13 k-points) and 24 min (with a search for the band edges over many further k-points) on 16 vCPUs (AMD EPYC).", "Together these used 11 vCPU-hours."]}}